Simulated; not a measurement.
{"series": "recombinative desorption, as the site changes (reaction: H* + Cl* → HCl(g); crystal: Si; face: (001)-2×1; cover of the other sites: none; site's atoms: Si and Ge)", "what_changes": "the site", "about": "These values are gathered from the members' own records, and the series may have further members that aren't given here. A pair of members is compared in the methods that have both. The methods disagree on it if two put it in opposite orders, each by more than any stated margin, and it's otherwise too close to tell if one is within that margin. Signs are counted likewise. A percentage is null where the mean size is within the margin. Agreement between methods doesn't show that they're right.", "quantities": [{"quantity": "the reaction energy, in eV", "methods_and_checks": ["Plane-wave PAW DFT on slabs in the DFT code, with no zero-point terms. A learned potential proposed the structures, r²SCAN+rVV10 converged them, and any other method is a single point on those. This sort of step missed our check against measurements. Against 6 measured barriers to the desorption of H₂ from Si, Ge and diamond, and of HCl and HBr from Ge, with zero-point terms added and the lowest of our mechanisms for each, r²SCAN+rVV10 was off by 0.33 eV on average (15% of their mean size), and too high in 4. On the same structures the error was 0.34 eV (15%) in HSE06-D3(BJ), 0.43 eV (19%) in rev-vdW-DF2, 0.49 eV (21%) in RPBE. Of 8 differences over 0.3 eV between those cases, r²SCAN+rVV10 had the right sign in 8, and was off by 0.63 eV (39%) on average. Most of the references rest on desorption peaks with an assumed prefactor, and are uncertain by about 15%. The largest misses, on diamond, are each for one mechanism. RPBE has no dispersion term, so can put a state that dispersion binds, as it does a large adsorbed molecule, far too high. The methods' agreement is therefore also counted without it."], "members": [{"member": "at neighbouring atoms of two dimers in one row (Si–H and Ge–Cl)", "note": "Its own record lists a doubt.", "r²SCAN+rVV10": 2.15, "HSE06-D3(BJ)": 2.04, "rev-vdW-DF2": 1.68, "RPBE": 1.37}, {"member": "at the two atoms of one dimer (Si–H and Ge–Cl)", "r²SCAN+rVV10": 2.31, "HSE06-D3(BJ)": 2.25, "rev-vdW-DF2": 2.02, "RPBE": 1.68}], "agreement": {"margin": 0.03, "all methods but RPBE": {"on_each_member's_sign": {"agree": 2, "disagree": 0}, "on_each_pair's_order": {"agree": 1, "disagree": 0}}, "all methods": {"on_each_member's_sign": {"agree": 2, "disagree": 0}, "on_each_pair's_order": {"agree": 1, "disagree": 0}}, "HSE06-D3(BJ) against r²SCAN+rVV10": {"on_each_member's_sign": {"agree": 2, "disagree": 0}, "on_each_pair's_order": {"agree": 1, "disagree": 0}, "mean_difference": -0.085, "mean_absolute_difference_as_percent_of_the_mean_size": 3.8, "mean_absolute_difference_in_changes_between_members_as_percent_of_their_mean_size": 31.2}, "rev-vdW-DF2 against r²SCAN+rVV10": {"on_each_member's_sign": {"agree": 2, "disagree": 0}, "on_each_pair's_order": {"agree": 1, "disagree": 0}, "mean_difference": -0.38, "mean_absolute_difference_as_percent_of_the_mean_size": 17.0, "mean_absolute_difference_in_changes_between_members_as_percent_of_their_mean_size": 112.5}, "RPBE against r²SCAN+rVV10": {"on_each_member's_sign": {"agree": 2, "disagree": 0}, "on_each_pair's_order": {"agree": 1, "disagree": 0}, "mean_difference": -0.705, "mean_absolute_difference_as_percent_of_the_mean_size": 31.6, "mean_absolute_difference_in_changes_between_members_as_percent_of_their_mean_size": 93.7}}}]}